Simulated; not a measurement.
{"formula": "FeV2O4", "space_group": "Fd-3m", "property": "a calculation that gave no result", "of": "relaxed structure and ground state", "method": {"name": "MS2", "program": "VASP 6.6.1", "in_general": "The crystal is relaxed with density functional theory in VASP, a plane-wave PAW code, using MS2, a meta-GGA functional, with spin. DFT starts from a learned potential's guess (PET-MAD or PET-OMat) where that lies near the starting structure, and from the starting structure too where the guess goes far. A few collinear magnetic orders are tried wherever a moment survives, and the relaxation keeps the starting symmetry unless such an order lowers it. All this is at 0 K, for perfectly ordered crystals, without zero-point energy, spin–orbit coupling, a Hubbard U or long-range dispersion forces. VASP gives the energies, forces and stresses, and our own optimiser moves the atoms and the cell, with the stress corrected for the finite cutoff. In our tests, runs on one structure settled in states up to 0.17 eV per atom apart, and volumes were up to 8% too small."}, "notes": ["Its times may leave out other runs that it had begun."], "structure": {"relaxed_in": null, "starting_structure": "a measured one from the Crystallography Open Database", "before_relaxation": {"space_group": "Fd-3m", "origin_choice": 2, "cell": {"a": 8.453}, "sites": [["Fe", "8a", 0.125, 0.125, 0.125], ["V", "16d", 0.5, 0.5, 0.5], ["O", "32e", 0.261, 0.261, 0.261]]}}, "notes_on_the_results": {"notes": ["It was stopped before it finished."]}, "run_times": {"this_calculation": ["VASP, MS2 single point, 21 runs (14 atoms, light settings): from 4.2 min (5×5×5 k-mesh, spin-polarised) to 3.8 h (4×4×4 k-mesh, spin-polarised) on 4 vCPUs, summing to 14 h.", "VASP, MS2 single point, 5 runs (spin-polarised): from 7.1 min (14 atoms, 7×7×7 k-mesh) to 5.4 h (28 atoms, 64 k-points, light settings) on 16 vCPUs (AMD EPYC), summing to 7.0 h.", "The learned potential PET-OMat, finite-difference Hessian to precondition DFT's relaxation, 6 runs: from 7 s (14 atoms) to 19 s (28 atoms) on 4 vCPUs (AMD EPYC), summing to 77 s.", "VASP, MS2 relaxation, 5 runs (14 atoms, spin-polarised): from 22 min (5×5×5 k-mesh, 4 steps) to 4.0 h (5×5×5 k-mesh, 6 steps) on 16 vCPUs (AMD EPYC), summing to 6.5 h.", "VASP, MS2 relaxation (28 atoms, 32 k-points, spin-polarised, 8 steps): 4.7 h on 32 vCPUs (AMD EPYC).", "VASP, MS2 single point, unfinished (28 atoms, 64 k-points, spin-polarised): 6.0 h on 16 vCPUs (Intel Xeon).", "Together these used 519 vCPU-hours."]}}